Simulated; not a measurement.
{"formula": "ZnIn2GaSn2", "space_group": "Ibam", "property": "optical response and colour of a metal", "method": {"name": "r²SCAN", "program": "dft", "known_error": "In our tests on 21 metals, its reflectance near 633 nm missed the measured one by 4 percentage points in the median, but by 19 to 28 in copper, TiN and AuAl₂, and in an earlier test by 38 in VN."}, "notes": ["The spectrum is that of independent particles, without local fields or spin–orbit coupling. The free electrons' damping isn't calculated, but taken as 0.1 eV. The transitions between bands are smeared by 0.1 eV, and their lifetimes, which would smooth peaks and dips, are left out.", "A reflectance is a flat surface's at normal incidence, and the colour is that of its mirror reflection in daylight. They and ε are means over polarisations. The film is free-standing and has that mean ε, and the sunlight is AM1.5G. The sphere is far smaller than the wavelength, and a value for a range is a mean over photon energy.", "The lowest plasmon is taken as the first energy at which ε₁ rises through zero with an ε₂ under 2, or under 5 if that zero is sharp. The strongest peak of energy loss can lie far higher. Over 8 eV ε₁ often grazes zero, so the plasmon can be many eV wide, and another zero could have counted. Its energy hasn't been tested against measurement.", "The remaining notes are on the crystal's structure and ground state.", "r²SCAN puts grey tin, the reference for Sn, about 0.1 eV per atom too far below white tin, the metal (against the real difference in Mehl et al., arXiv:2010.07168). So a metal's formation energy can be about 0.1 eV too high for each Sn atom, as our fit to measured intermetallics also finds, with a wide scatter. That changes its energy above the hull only where elemental Sn is a competing phase."], "structure": {"cell": {"a": 6.188, "b": 15.958, "c": 5.976}, "sites": [["Zn", "4a", 0, 0, 0.25], ["In", "8j", 0.2347, 0.3176, 0], ["Ga", "4b", 0.5, 0, 0.25], ["Sn", "8j", 0.2353, 0.12, 0]], "relaxed_in": "r²SCAN", "starting_structure": "a calculated one from the Alexandria database"}, "values": {"unscreened_plasma_energy_of_free_electrons_eV": 6.69, "least_unscreened_plasma_energy_over_polarisations_eV": 6.36, "polarisation_of_plasmon_and_onset": "along c", "lowest_plasmon_eV": 12.33, "interband_onset_eV": null, "reflectance_percent": {"450 nm": 81, "550 nm": 81, "633 nm": 80, "650 nm": 79}, "permittivity_at_633_nm": {"ε1": -35, "ε2": 41}, "interband_ε2": {"0.5 eV": 110, "0.75 eV": 63, "1 eV": 49, "1.25 eV": 40, "1.5 eV": 50, "2 eV": 37, "3 eV": 11, "5 eV": 2.0}, "plasmonic_quality_−ε1/ε2_at_633_nm": 0.85, "colour_CIELAB": {"L*": 92, "a*": 0, "b*": 0, "C*": 0}, "sunlight_absorbed_by_an_opaque_piece_percent": 21, "daylight_through_a_10_nm_film_percent": 10, "width_of_hyperbolic_range_eV": 0.0, "absorption_of_a_small_sphere_in_water_um2_per_um3": {"400 to 700 nm": 6.0, "700 to 1350 nm": 2.5}, "mean_interband_ε2_from_800_to_2500_nm": 56}, "ground_state": {"method": "r²SCAN", "program": "dft", "energy_above_hull_meV_per_atom": 126, "magnetic_order": "none"}, "notes_on_the_results": {"notes": ["The free electrons' plasma energy is 6.69 eV (6.6 along a, 6.4 along b and 7.1 along c). The plasmon is given for light polarised along c, where the crystal conducts best. With the transitions between bands, the lowest plasmon lies at 12.33 eV, where that polarisation's ε₁ rises through zero and ε₂, with the free electrons' part, is 0.21.", "Up to 8 eV, the mean ε₂ of the transitions between bands has a local peak of 59 at 1.7 eV. For light polarised along c, the ε₂ of the transitions between bands is already over 1 at 0.3 eV, the lowest energy that is looked at, so no onset is given. A clear window, in which it stays under 1 just above the plasmon, is looked for only where the plasmon lies under 5 eV.", "At 633 nm, depending on the polarisation, it reflects 77% along a, 82% along b and 79% along c, a contrast of 5 points.", "Between 0.5 and 5 eV, a small sphere of it in water absorbs with its most prominent peak at 1.41 eV, where its cross-section for each volume is 3.5 μm² per μm³ and ε is −12 + 34i for the polarisation that absorbs most. By 5 eV that cross-section has risen further, to 65. The sphere's plasmon needs ε₁ near −3.5 and a small ε₂."]}, "run_times": {"this_property": ["r²SCAN single point with independent-particle optics (12 atoms, 200 k-points, 100-point k-mesh for the optics, 164 bands, k·p interpolation between the k-points): 1.8 min on 4 vCPUs (AMD EPYC)."]}}